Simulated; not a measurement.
{"formula": "Na3Tl2InO6", "space_group": "C2/m", "property": "band gap under pressure", "method": {"name": "r²SCAN, from cells of slightly less and more volume with the shape and atoms relaxed, at 0 K", "program": "dft", "known_error": "In our tests of r²SCAN on nine mostly stiff crystals without moments, the gap's dE/d ln V was on average 1.0 eV from the measured one and its dE/dP 7 meV per GPa, though a soft crystal's error per GPa can be many times that."}, "notes": ["The slopes leave out spin–orbit coupling, which can change them.", "The remaining notes are on the crystal's structure and ground state.", "The gap of an oxide of Zn, Cd, In or tetravalent Sn in r²SCAN is often half the real one."], "values": {"gap_slope_with_pressure_meV_per_GPa": 31.2, "gap_slope_with_log_volume_eV": -2.82, "least_direct_gap_slope_with_log_volume_eV": -3.26, "hydrostatic_bulk_modulus_GPa": 90.4}, "structure": {"cell": {"a": 5.762, "b": 9.973, "c": 5.793, "beta": 109.44}, "sites": [["Na", "2a", 0, 0, 0], ["Na", "4g", 0, 0.3327, 0], ["Tl", "4h", 0, 0.1667, 0.5], ["In", "2d", 0, 0.5, 0.5], ["O", "4i", 0.2524, 0, 0.7205], ["O", "8j", 0.2346, 0.3392, 0.7224]], "relaxed_in": "r²SCAN", "starting_structure": "a calculated one from the Alexandria database"}, "ground_state": {"method": "r²SCAN", "program": "dft", "energy_above_hull_meV_per_atom": 3, "band_gap_eV": 1.4, "band_gap_with_spin_orbit_eV": 1.37, "magnetic_order": "none"}, "notes_on_the_results": {"notes": ["With 2% less and more volume (steps of 0.02 in ln V), and the shape and atoms relaxed, the pressure changes by +1.89 and −1.72 GPa, which is a bulk modulus of 90.4 GPa. Each 1% of volume changes a by 0.24%, b by 0.24% and c by 0.48%, and the angles too.", "The r²SCAN gap changes by +57 meV when squeezed and by −56 meV when stretched, so dE/d ln V is −2.82 eV and dE/dP is 31.2 meV per GPa.", "The least direct gap changes by +66 meV when squeezed and by −65 meV when stretched, so its dE/d ln V is −3.26 eV and its dE/dP is 36.1 meV per GPa."]}, "run_times": {"this_property": ["r²SCAN relaxation in a fixed cell, 7 runs (12 atoms, 256 k-points): from 9 s (1 step) to 42 s (4 steps) on 16 vCPUs (Intel Xeon), summing to 2.2 min.", "r²SCAN single point with band energies, 3 runs (12 atoms, 63 k-points, bands at 75 k-points): 14 to 20 s each on 4 vCPUs (Intel Xeon), summing to 48 s.", "Together these used 39 vCPU-minutes."]}}